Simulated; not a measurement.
{"formula": "LuNi2B2C", "space_group": "I4/mmm", "property": "relaxed structure and ground state", "method": {"name": "LDA", "program": "dft", "in_general": "The crystal is relaxed with density functional theory in a plane-wave PAW code, using LDA, the local density approximation, with spin. DFT starts from a learned potential's guess (PET-MAD or PET-OMat) where that lies near the starting structure, and from the starting structure too where the guess goes far. A few collinear magnetic orders are tried wherever a moment survives, and the relaxation keeps the starting symmetry unless such an order lowers it. All this is at 0 K, for perfectly ordered crystals, without zero-point energy, spin–orbit coupling, a Hubbard U or long-range dispersion forces.", "caveats": ["Its PAW files were made for PBE, and in tests two programs' LDA formation energies typically differed by 0.01 eV per atom, and by 0.02 in oxides."]}, "values": {"volume_Å3_per_atom": 9.96, "density_g_per_cm3": 9.06, "formation_energy_eV_per_atom": -0.564, "band_gap_eV": 0.0, "magnetic_order": "none"}, "structure": {"cell": {"a": 3.395, "c": 10.367}, "sites": [["Lu", "2a", 0, 0, 0], ["Ni", "4d", 0, 0.5, 0.25], ["B", "4e", 0, 0, 0.3574], ["C", "2b", 0, 0, 0.5]], "relaxed_in": "LDA", "starting_structure": "a calculated one from the Materials Project", "before_relaxation": {"space_group": "I4/mmm", "cell": {"a": 3.466, "c": 10.546}, "sites": [["Lu", "2a", 0, 0, 0], ["Ni", "4d", 0, 0.5, 0.25], ["B", "4e", 0, 0, 0.359], ["C", "2b", 0, 0, 0.5]]}}, "notes_on_the_results": {"notes": ["Relaxed LuNi₂B₂C: space group I4/mmm, 6 atoms in the primitive cell, 9.96 Å³ per atom, 9.06 g/cm³", "Neighbours: Lu has 4 C at 2.40 Å, 8 B at 2.82 Å, 8 Ni at 3.10 Å and 4 Lu at 3.39 Å. Ni has 4 B at 2.03 Å, 4 Ni at 2.40 Å and 4 Lu at 3.10 Å [NiB₄ tetrahedron]. B has 1 C at 1.48 Å, 4 Ni at 2.03 Å and 4 Lu at 2.82 Å. C has 2 B at 1.48 Å (180° apart) and 4 Lu at 2.40 Å.", "Formation energy: −0.564 eV per atom, from hcp Lu (space group P6_3/mmc), ferromagnetic fcc Ni (space group Fm-3m), α-rhombohedral B (space group R-3m) and graphite (space group P6_3/mmc).", "Magnetism: no moments. No lower state came from starting with parallel spins.", "Band gap (LDA): none, so it is a metal. The density of states at the Fermi level, averaged over about 0.1 eV, is 0.54 per eV per atom."]}, "run_times": {"this_calculation": ["LDA single point, 5 runs (6 atoms): from 4 s (512 k-points, light settings) to 15 s (512 k-points, spin-polarised, light settings) on 4 vCPUs, summing to 42 s.", "LDA relaxation (6 atoms, 800 k-points, 6 steps): 25 s on 4 vCPUs (AMD EPYC).", "LDA single point with band energies (6 atoms, 800 k-points, bands at 348 k-points): 10 s on 4 vCPUs (AMD EPYC).", "Together these used 5.1 vCPU-minutes."]}}